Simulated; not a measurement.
{"formula": "Ca2V2O7", "space_group": "C2/m", "property": "doping limits", "method": {"name": "r²SCAN supercells of the charged native defects, at one k-point, corrected for their size, and set against HSE06's band edges", "program": "VASP 6.6.1, with our DFT code for the band edges and the permittivity, and pydefect 0.10.1 for the correction", "known_error": "Where two crystals' limits differed by 0.75 eV or more, the one with the lower value had reached the higher measured carrier density in 26 of 26 p-type pairs, mostly against three oxides, and 36 of 47 n-type ones, and in wide gaps the limits can be too hopeful by 0.7 eV or more."}, "notes": ["The limits are from vacancies of Ca, V and O; the vacancy of a whole V₂O₇ ion; interstitial Ca, V and O; the antisites O on Ca, O on V, Ca on O, V on O, V on Ca and Ca on V. Net charges are in brackets, with any spin. With its electrons paired, each is taken at its usual charges, or, if it has none, at growing charges of both signs, up to one that is too great for it, and beyond 4 only as far as its ions' full charges lead. Unpaired electrons are tried where one of those states has a level for them. A listed state needn't be the defect's stable one anywhere in the gap, and at a high charge may include carriers that the host traps beside it. No molecular ion was calculated as an interstitial. The supercell has 66 atoms, and its images lie 9.9 Å apart. There, at one mean-value k-point, away from Γ, VASP relaxed 113 defect structures with PBEsol, and then, with r²SCAN, each defect's best at each charge that it held. A relaxation stops, often at its first step in the second functional, once it is predicted to gain under 4 meV more in the first or 8 meV in the second, and that gain is counted. One that runs out of steps may have up to 50 meV left. The size correction (after Kumagai and Oba) uses a static permittivity of 8.1 to 10.2 by axis.", "A limit is the Fermi level at which the first of these native defects costs nothing, and says nothing of whether a dopant dissolves or is shallow.", "Aligned by the mean electrostatic potential, HSE06's valence-band top lies 0.68 eV below r²SCAN's, and its conduction-band bottom 0.53 eV above r²SCAN's, whose gap is 3.57 eV with the supercell's settings. HSE06 can make a gap this wide too narrow, and both limits too hopeful. In our tests the limits were up to 0.7 eV too hopeful in main-group oxides and nitrides, and the gaps fell shortest in salts, while those of titanates and a tantalate were about right. The chemical potentials are bounded by the crystal's competing phases, calculated in our DFT code with r²SCAN at 0 K, and by O₂ at 1000 K and 1 bar, with free energies from CODATA and the NIST-JANAF tables. Any lower form of its own formula is ignored.", "The remaining notes are on the crystal's structure and ground state.", "In our tests on thirteen oxides of pentavalent V, the gap in r²SCAN was from 13% narrower than the measured one to 30% wider, and more often wider."], "caution": "Some of these results are doubtful; see the notes after them.", "structure": {"cell": {"a": 7.221, "b": 9.262, "c": 4.951, "beta": 102.31}, "sites": [["Ca", "4g", 0, 0.3054, 0], ["V", "4i", 0.225, 0, 0.4105], ["O", "2c", 0, 0, 0.5], ["O", "4i", 0.3864, 0, 0.7123], ["O", "8j", 0.2408, 0.1503, 0.2227]], "relaxed_in": "r²SCAN", "starting_structure": "a calculated one from the Alexandria database"}, "values": {"host_band_gap_eV": 4.78, "p_type_limit_above_valence_band_eV": 1.87, "n_type_limit_below_conduction_band_eV": -0.06, "growth_for_these_limits": "the best for each doping", "are_only_lower_bounds": true}, "ground_state": {"method": "r²SCAN", "program": "our DFT code", "energy_above_hull_meV_per_atom": 0, "magnetic_order": "none"}, "notes_on_the_results": {"notes": ["p-type limit: 1.87 eV, counted from the valence-band top into the gap. With the Fermi level there, the O vacancy (2+) costs nothing. This is in the growth that favours p-type doping most, with chemical potentials, counted from the elements at 0 K, of −5.72 eV for Ca, −7.02 eV for V and −1.10 eV for O, in equilibrium with O₂ gas at 1000 K and 1 bar and solid Ca₁₀V₆O₂₅ from the Materials Project.", "In that growth, with the Fermi level at the valence-band top, the formation energies, in the order in which the donors would pin it, are −3.74 eV for the O vacancy (2+), −6.15 eV for Ca on O (4+), −2.71 eV for interstitial Ca (2+), −5.01 eV for the V₂O₇ vacancy (4+), −3.13 eV for interstitial Ca (3+, spin 1/2), −3.08 eV for V on Ca (3+), −4.11 eV for V on O (5+, spin 1), −4.74 eV for V on O (6+, spin 1/2), −1.56 eV for V on Ca (2+, spin 1/2), −3.07 eV for interstitial V (4+, spin 1/2), −3.41 eV for interstitial V (5+), −4.39 eV for V on O (7+), −2.29 eV for V on O (4+, spin 3/2), −1.62 eV for Ca on O (3+, spin 1/2), 0.36 eV for V on O (3+, spin 1), 1.14 eV for Ca on O (2+, spin 1), 3.44 eV for V on O (2+, spin 3/2), 5.19 eV for O on Ca (2+), 4.50 eV for Ca on O (+, spin 3/2), 5.31 eV for O on Ca (+, spin 1/2), 7.02 eV for O on V (+, spin 1) and 7.27 eV for V on O (+, spin 1). Where a defect costs more at a greater charge, by these energies it never takes that charge with the Fermi level in the gap. For a lower form of interstitial V (5+), a lower form of Ca on O (2+, spin 1) and a lower form of V on O (7+) there is only a rough estimate from PBEsol, by which each would pin the Fermi level later. Around the O vacancy (2+), its 2 nearest V (at first 1.77 Å away) move about 0.9 Å outwards.", "n-type limit: −0.06 eV, counted from the conduction-band bottom into the gap, and so inside the band. Only with the Fermi level there would interstitial O (2−) cost nothing. In a gap this wide, the error in that edge leaves it open whether n-type doping is hindered. This is in the growth that favours n-type doping most, with chemical potentials, counted from the elements at 0 K, of −3.87 eV for Ca, −2.41 eV for V and −2.95 eV for O, in equilibrium with solid CaVO₃ from the Materials Project and solid Ca₁₀V₆O₂₅ from the Materials Project.", "In that growth, with the Fermi level at the conduction-band bottom, the formation energies, in the order in which the acceptors would pin it, are 0.11 eV for interstitial O (2−), 0.66 eV for the Ca vacancy (2−), 1.89 eV for Ca on V (3−), 6.46 eV for O on V (5−), 3.49 eV for Ca on V (2−, spin 1/2), 7.77 eV for O on V (4−, spin 1/2), 2.09 eV for interstitial O (−, spin 1/2), 4.55 eV for O on Ca (2−), 8.18 eV for O on V (3−), 3.86 eV for the Ca vacancy (−, spin 1/2), 8.23 eV for O on V (2−, spin 1/2), 4.81 eV for V on O (−, spin 2), 6.88 eV for O on Ca (−, spin 1/2) and 11.46 eV for O on V (−). For the V vacancy (5−) and O on Ca (4−) there is only a rough estimate from PBEsol, by which each would pin the Fermi level later. Interstitial O (2−) has 2 V at 1.94 Å, 1 O at 2.34 Å and 1 Ca at 2.57 Å, and one O atom has moved 1.2 Å away from it.", "O on Ca (4+), O on Ca (3+), O on V (3+) and O on V (2+) are left out, since each doesn't hold that charge here, and takes electrons from the valence band or from distant atoms. Interstitial Ca (+), O on V (7−), O on V (6−), Ca on O (2−), Ca on O (−), V on O (3−) and V on O (2−) are left out, since each doesn't hold that charge here, and gives electrons to the conduction band or to distant atoms. Whether a defect holds a charge was tested only in PBEsol or r²SCAN, so a state that is left out might be held with the Fermi level between r²SCAN's band edge and HSE06's. The n-type limit lies beyond r²SCAN's own band edge, so such a state could pin the Fermi level sooner.", "A self-trapped electron in the perfect crystal, which isn't counted here, costs nothing with the Fermi level 0.57 eV below the conduction-band bottom, so by this method it pins the Fermi level there first."]}, "run_times": {"this_property": ["Our DFT code, r²SCAN single point (11 atoms, 60 k-points): 8 s on 4 vCPUs (AMD EPYC).", "Our DFT code, HSE06 single point with band energies (11 atoms, 36 k-points, bands at 4 k-points): 43 s on 16 vCPUs (AMD EPYC).", "Our DFT code, r²SCAN single point with band energies (11 atoms, 135 k-points, bands at 4 k-points): 10 s on 4 vCPUs (AMD EPYC).", "Our DFT code, r²SCAN DFPT Γ-point phonons, permittivity and Born charges with their ground state (11 atoms, 60 k-points, further k-points of its own for the field's response): 19 s on 16 vCPUs (AMD EPYC).", "pydefect, finite-size charge corrections, 162 runs: 2 to 5 s each on 4 vCPUs, summing to 6.6 min.", "Its runs, timed or not, include those on the perfect crystal, and any on an element, but not those behind its hull of competing phases."]}}